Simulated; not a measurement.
{"formula": "Cu2ZnSiSe3S", "space_group": "Cm", "property": "orbital make-up of the electronic states", "method": {"name": "r²SCAN, with Löwdin's projections of the states", "program": "our DFT code", "known_error": "In our tests on 61 crystals, our DFT code and VASP agreed within 0.05 eV on a centre and 1 point on a share nine times in ten, but another choice of orbitals often changes a share by 10 to 60% of itself, and typically moves a centre by 0.1 eV, or by 0.3 for an early metal's d and 0.7 for a metal's p."}, "notes": ["Our DFT code projects the states on free atoms' orbitals, made orthogonal by Löwdin's method, and our own script averages over energy, so counts and shares are approximate.", "A shell's centre is the mean energy of the middle 80% of its filled states, over all its element's atoms, and its marks are the means around their 10% and 90% points. Its count includes its share of the bonds, so a formally empty shell has one too.", "In our tests against measurement (in arXiv:1505.05245 and arXiv:2007.11150), r²SCAN put the d states of Zn and Cd 1.6 to 3.2 eV too high.", "Energies are from the valence-band top, and states are counted down to −12 eV, or −17 for Zn 3d, Si 3p, Se 4p and S 3p. A shell may have gaps between its marks, so its centre is a mean and needn't be a level. Weight in a distant band can pull a mark far out, and the centre too.", "The shares of the highest filled and the lowest empty state are means over any states that are degenerate with them. Those within 0.3 eV can differ, since a flatter band nearby can outweigh that state.", "These states are calculated without spin–orbit coupling, which would split Se 4p.", "The remaining notes are on the crystal's structure and ground state.", "r²SCAN puts Cu's and Ag's filled d levels too high, so such a compound's gap is typically 0.6 to 1.1 eV too narrow, and can close."], "caution": "Some of these results are doubtful; see the notes after them.", "values": {"filled_shells": {"Cu 3d": {"electrons_per_atom": 9.8, "centre_eV": -1.91, "lower_mark_eV": -3.7, "upper_mark_eV": -0.8}, "Zn 3d": {"electrons_per_atom": 10.0, "centre_eV": -7.54, "lower_mark_eV": -7.7, "upper_mark_eV": -7.1}, "Si 3p": {"electrons_per_atom": 2.2, "centre_eV": null, "lower_mark_eV": null, "upper_mark_eV": -2.7}, "Se 4p": {"electrons_per_atom": 4.8, "centre_eV": -3.91, "lower_mark_eV": -6.6, "upper_mark_eV": -1.0}, "S 3p": {"electrons_per_atom": 4.9, "centre_eV": -4.6, "lower_mark_eV": -7.2, "upper_mark_eV": -1.5}}, "shares_within_0.3_eV_of_the_valence_band_top_percent": {"Cu 3d": 47, "Se 4p": 41, "S 3p": 8, "Si 3p": 1, "the rest": 3}, "shares_within_0.3_eV_of_the_conduction_band_bottom_percent": {"Se 4p": 17, "Cu 3d": 4, "S 3p": 4, "the rest": 75}, "shares_of_the_highest_filled_state_percent": {"Se 4p": 48, "Cu 3d": 43, "S 3p": 6, "Si 3p": 1, "the rest": 2}, "shares_of_the_lowest_empty_state_percent": {"Se 4p": 12, "Cu 3d": 3, "S 3p": 2, "the rest": 83}}, "structure": {"cell": {"a": 7.674, "b": 7.729, "c": 6.656, "beta": 124.82}, "sites": [["Cu", "4b", 0, 0.235, 0], ["Zn", "2a", 0.4854, 0, 0.4802], ["Si", "2a", 0.9984, 0, 0.4817], ["Se", "2a", 0.6321, 0, 0.2303], ["Se", "4b", 0.1197, 0.2372, 0.736], ["S", "2a", 0.1079, 0, 0.2447]], "relaxed_in": "r²SCAN", "starting_structure": "a calculated one from the Open Quantum Materials Database"}, "ground_state": {"method": "r²SCAN", "program": "our DFT code", "energy_above_hull_meV_per_atom": 10, "magnetic_order": "none"}, "notes_on_the_results": {"notes": ["Part of Si 3p lies far down, among the s bands, which pull its lower mark down to −14.2 eV, and can pull its centre too, which comes out at −7.21 eV, so neither is given as a value.", "The rest of the states lies in shells that aren't named, such as most elements' outer s, or in no orbital, as between the atoms. At the conduction-band bottom it is so large that the named shells are a poor description. Most metals' empty p shells aren't projected on, so their neighbours' counts and shares take in part of that weight."]}, "run_times": {"this_property": ["Our DFT code, r²SCAN single point with density of states (8 atoms, 5×5×5 k-mesh, 1,440-point k-mesh for the density of states): 31 s on 16 vCPUs (AMD EPYC)."]}}